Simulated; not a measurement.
{"formula": "KIr4O8", "space_group": "I4/m", "property": "Bader charges", "method": {"name": "r²SCAN, with Bader's analysis of the density", "program": "our DFT code", "known_error": "In our tests on over 100 crystals, our DFT code's and VASP's mean charges of an element differed by 0.01 e in the median, and by about 0.3 e at most, in perchlorates, where our DFT code's match a calculation with all the electrons."}, "notes": ["Sites are numbered by element in the order of the structure's list, and are given only where an element's atoms differ by 0.05 e or more.", "A Bader charge is not an oxidation state: in a salt it's usually smaller, and in an alloy it also counts how the atoms share the space.", "Our own script averages the atoms' charges, and gives any maximum of the density on a bond between two like atoms of a non-metal or metalloid to those atoms.", "Electrons between the atoms, as in an electride, count as an atom's unless the density has a maximum there.", "The values leave out spin–orbit coupling.", "The remaining notes are on the crystal's structure and ground state.", "Without a U, r²SCAN can turn an insulating oxide or halide with moments into a metal.", "The magnetic orders were compared without spin–orbit coupling, which is strong on Ir, and can change which is lowest.", "r²SCAN can give a metal moments that are too large, or that the real one lacks, and can choose the wrong order."], "caution": "The crystal's structure or ground state is in some doubt; see the notes after the results.", "structure": {"cell": {"a": 9.981, "c": 3.183}, "sites": [["K", "2a", 0, 0, 0], ["Ir", "8h", 0.1473, 0.3321, 0], ["O", "8h", 0.0481, 0.657, 0], ["O", "8h", 0.299, 0.6508, 0]], "relaxed_in": "r²SCAN", "starting_structure": "a measured one from the Crystallography Open Database"}, "values": {"mean_charges_e": {"K": 0.89, "Ir": 1.7, "O": -0.96}, "charges_of_unlike_sites_e": {"O1": -0.92, "O2": -1.0}, "mean_basin_volumes_Å3": {"K": 19.0, "Ir": 12.7, "O": 11.1}}, "ground_state": {"method": "r²SCAN", "program": "our DFT code", "energy_above_hull_meV_per_atom": 15, "magnetic_order": "ferromagnetic", "kind_of_order_is_decided_in_this_method": false}, "notes_on_the_results": {"notes": ["The remaining notes are on the crystal's structure and ground state.", "The magnetic order is undecided, since the lowest states are too close to rank with confidence.", "Spin–orbit coupling takes the ground state's largest spin moment from 0.34 to 0.17 μB."]}, "run_times": {"this_property": ["Our DFT code, r²SCAN single point with Bader charges (13 atoms, 648 k-points, spin-polarised): 24 s on 16 vCPUs (AMD EPYC)."]}}